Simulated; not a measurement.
{"formula": "ZrPd2Bi", "space_group": "P4/mmm", "property": "electric field gradients and quadrupole couplings", "method": {"name": "r²SCAN", "program": "our DFT code", "known_error": "In our tests on 74 crystals, 83 quadrupole couplings of various elements lay typically 10% from the measured ones, and within 25% four times in five, though small ones can be far off."}, "notes": ["The gradients are for atoms at rest. Vzz is the tensor's principal value of largest size. A coupling is the size of eQVzz/h, for the isotope's tabulated quadrupole moment Q (Stone, IAEA, INDC(NDS)-0833, 2021, and for Bi arXiv:2503.19488). The gradients are calculated with harder PAW data than usual, which can change the gradients at elements other than Bi by about a tenth.", "Spin–orbit coupling is left out, which can move the gradients at and beside Bi. In our tests it moved some heavy elements' by next to nothing, and Bi's in Bi₂Se₃ by over half.", "The gradient at Pd is what is left of large parts that cancel. In our repeats of gradients over 0.3 × 10²¹ V/m² that passed our other checks, our DFT code's and VASP's sizes differed by over a quarter at 3 of 36 sites of Pd and 12 of 55 of Pt."], "caution": "Some of these results are doubtful; see the notes after them.", "values": {"sites": {"Zr": {"Vzz_1e21_V_per_m2": 4.36, "asymmetry": 0.0, "isotope": "91Zr", "quadrupole_coupling_size_MHz": 18.5, "highest_NQR_line_MHz": 5.56}, "Pd": {"Vzz_1e21_V_per_m2": -7.98, "asymmetry": 0.0, "isotope": "105Pd", "quadrupole_coupling_size_MHz": 127, "highest_NQR_line_MHz": 38.2}, "Bi": {"Vzz_1e21_V_per_m2": -61.5, "asymmetry": 0.0, "Vzz_axis": "along c (towards a neighbouring Zr)", "isotope": "209Bi", "quadrupole_coupling_size_MHz": 628, "highest_NQR_line_MHz": 105}}}, "structure": {"cell": {"a": 3.576, "c": 6.195}, "sites": [["Zr", "1a", 0, 0, 0], ["Pd", "2h", 0.5, 0.5, 0.2186], ["Bi", "1b", 0, 0, 0.5]], "relaxed_in": "r²SCAN", "starting_structure": "a calculated one from the Alexandria database"}, "ground_state": {"method": "r²SCAN", "program": "our DFT code", "energy_above_hull_meV_per_atom": 104, "magnetic_order": "none"}, "notes_on_the_results": {"notes": ["By Löwdin's projections, Bi's p orbital along the axis of Vzz holds 1.28 electrons, and the two across it 1.06 each on average. These counts move charge from anions to cations, so they compare only between sites with like neighbours, and to about 0.03 electron. In our tests such counts followed large changes of a gradient, but not always those of about 10%.", "At Zr and Pd, a coarser mesh of k-points may change the gradient by up to a quarter, or by 0.04 × 10²¹ V/m² where it is small."]}, "run_times": {"this_property": ["Our DFT code, r²SCAN single point with electric field gradients (4 atoms, 12,584 k-points, 800 eV cutoff): 55 s on 16 vCPUs (Intel Xeon).", "Our DFT code, r²SCAN single point with electric field gradients (4 atoms, 5,054 k-points, 800 eV cutoff): 63 s on 4 vCPUs (AMD EPYC).", "Our DFT code, r²SCAN single point (4 atoms, 2,700 k-points): 21 s on 4 vCPUs (AMD EPYC).", "Together these used 20 vCPU-minutes."]}}